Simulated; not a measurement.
{"formula": "ZnSiN2", "space_group": "Pna2_1", "property": "an insulator's gap by GW with its levels iterated, and r²SCAN's screening held", "method": {"name": "evGW₀, starting from the crystal as relaxed in r²SCAN", "program": "VASP 6.6.1; our DFT code", "as_run": ["evGW₀, by VASP on top of our DFT code's G₀W₀, on the structure that r²SCAN relaxed in our DFT code, without spin–orbit coupling or phonons. The levels in G are iterated, while the orbitals and the screening stay r²SCAN's. G₀W₀'s gap includes the effect of the self-energy's off-diagonal terms."], "by_quantity": ["band gap, least direct gap: evGW₀"], "in_general": "The quasiparticle levels are put back into the Green's function until they reproduce themselves, while the orbitals and the screening stay r²SCAN's. That suits s and p semiconductors, and fails where r²SCAN's bands are poor. Spin–orbit coupling and phonons are left out. On nine simple solids it missed measured gaps, with phonons' effect removed, by 0.1 eV on average and 0.4 at worst. Those tests extrapolated the basis, where this calculation takes our DFT code's correction for it, and their errors needn't hold where compact d or f levels form a band edge. None of these tests had the self-energy's off-diagonal terms. Our DFT code calculates the first step and VASP the further cycles. Our own scripts extrapolate the first step in k-points, apply our DFT code's correction for the incomplete basis and the effect of its off-diagonal terms, add the cycles' change, and interpolate onto denser bands."}, "caution": "Some of these results are doubtful; see the notes after them.", "values": {"band_gap_by_evGW₀_in_eV": 5.57, "least_direct_gap_by_evGW₀_in_eV": 5.93}, "structure": {"cell": {"a": 5.235, "b": 6.254, "c": 5.022}, "sites": [["Zn", "4a", 0.0836, 0.1245, 0], ["Si", "4a", 0.0727, 0.6251, 0.001], ["N", "4a", 0.0555, 0.5988, 0.3469], ["N", "4a", 0.1077, 0.1519, 0.4055]], "relaxed_in": "r²SCAN", "starting_structure": "a calculated one from the Materials Project"}, "notes_on_the_results": {"notes": ["evGW₀, by VASP on top of our DFT code's G₀W₀, on the structure that r²SCAN relaxed in our DFT code, without spin–orbit coupling or phonons. The levels in G are iterated, while the orbitals and the screening stay r²SCAN's. G₀W₀'s gap includes the effect of the self-energy's off-diagonal terms.", "Band gap by evGW₀: 5.57 eV, indirect, from the zone-boundary point k = (0, 0.5, 0.5) to Γ. The least direct gap is 5.93 eV, at Γ. Here k is in the reciprocal axes of the conventional cell.", "Between the two edge states r²SCAN gives a gap of 3.87 eV, one step of GW from it gives 5.34 and evGW₀ gives 5.57.", "One step keeps only the share Z of the correction, 0.80 at the top and 0.83 at the bottom.", "Convergence: the first step is our DFT code's, extrapolated in its k-mesh, and with that program's own correction for its incomplete basis, which VASP's cycles lack. The first step also has the self-energy's off-diagonal terms, which let the bands mix and change its gap by −0.06 eV. The cycles lack those too. What the cycles add to it is VASP's, on 16 k-points with the screening cut off at 100 eV. The numerical error is about ±0.26 eV, its largest part from the first step. That error's share from the basis isn't measured for this crystal, but is taken as 40% of G₀W₀'s correction for it, and at least 0.25 eV, with more for the cycles.", "The compact d levels of Zn converge very slowly with the basis in GW, so where they form a band edge, the gap rests on our DFT code's correction for that basis, and may be off by a few tenths of an eV. But its accuracy isn't established for Zn, where the error may be larger. Where r²SCAN mixes Zn's filled 3d levels into the valence top, the off-diagonal terms can undo part of that and raise the top, though no second code has checked by how much. The weights Z, the gaps between the same states and any remark on the bands' order are for the states before they mix.", "The self-energy's off-diagonal terms, which G₀W₀ usually leaves out, are included here."], "on_the_method": {"caveats": ["The compact d levels of Zn converge very slowly with the basis in GW, so where they form a band edge, the gap rests on our DFT code's correction for that basis, and may be off by a few tenths of an eV. But its accuracy isn't established for Zn, where the error may be larger.", "The self-energy's off-diagonal terms, which G₀W₀ usually leaves out, are included here.", "The numerical error is about ±0.26 eV, its largest part from the first step. That error's share from the basis isn't measured for this crystal, but is taken as 40% of G₀W₀'s correction for it, and at least 0.25 eV, with more for the cycles."], "uncertainty_of_the_calculation": {"band gap": "0.26 eV"}}}, "run_times": {"this_calculation": ["Our DFT code, G₀W₀@r²SCAN quasiparticle energies with their ground state, 2 runs (16 atoms, 425 bands, 100 eV screening cutoff): 26 s (16 k-points) and 52 s (32 k-points) on 4 vCPUs (AMD EPYC).", "Our DFT code, G₀W₀@r²SCAN quasiparticle energies without the basis correction, with their ground state (16 atoms, 32 k-points, 425 bands, 100 eV screening cutoff): 2.6 min on 4 vCPUs (Intel Xeon).", "Our DFT code, G₀W₀@r²SCAN quasiparticle energies with the basis correction, with their ground state (16 atoms, 32 k-points, 281 bands, 101 eV screening cutoff): 2.9 min on 4 vCPUs (Intel Xeon).", "Our DFT code, G₀W₀@r²SCAN quasiparticle energies with the basis correction and off-diagonal terms, with their ground state (16 atoms, 32 k-points, 281 bands, 101 eV screening cutoff): 5.3 min on 4 vCPUs (Intel Xeon).", "Our DFT code, r²SCAN single point with band energies (16 atoms, 72 k-points, bands at 7 k-points): 11 s on 4 vCPUs (AMD EPYC)."]}}